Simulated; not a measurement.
{"formula": "Y2GaS", "space_group": "Cmcm", "property": "optical response and colour of a metal", "method": {"name": "r²SCAN", "program": "dft", "known_error": "In our tests on 21 metals, its reflectance near 633 nm missed the measured one by 4 percentage points in the median, but by 19 to 28 in copper, TiN and AuAl₂, and in an earlier test by 38 in VN."}, "notes": ["The spectrum is that of independent particles, without local fields or spin–orbit coupling. The free electrons' damping isn't calculated, but taken as 0.1 eV. The transitions between bands are smeared by 0.1 eV, and their lifetimes, which would smooth peaks and dips, are left out.", "A reflectance is a flat surface's at normal incidence, and the colour is that of its mirror reflection in daylight. They and ε are means over polarisations. The film is free-standing and has that mean ε, and the sunlight is AM1.5G. The sphere is far smaller than the wavelength, and a value for a range is a mean over photon energy.", "The lowest plasmon is taken as the first energy at which ε₁ rises through zero with an ε₂ under 2, or under 5 if that zero is sharp. The strongest peak of energy loss can lie far higher. Over 8 eV ε₁ often grazes zero, so the plasmon can be many eV wide, and another zero could have counted. Its energy hasn't been tested against measurement."], "structure": {"cell": {"a": 4.127, "b": 21.876, "c": 3.984}, "sites": [["Y", "4c", 0, 0.0685, 0.25], ["Y", "4c", 0, 0.3174, 0.25], ["Ga", "4c", 0, 0.4614, 0.25], ["S", "4c", 0, 0.1925, 0.25]], "relaxed_in": "r²SCAN", "starting_structure": "a calculated one from the Alexandria database"}, "values": {"unscreened_plasma_energy_of_free_electrons_eV": 3.25, "least_unscreened_plasma_energy_over_polarisations_eV": 2.62, "polarisation_of_plasmon_and_onset": "along c", "lowest_plasmon_eV": 16.22, "interband_onset_eV": null, "reflectance_percent": {"450 nm": 38, "550 nm": 40, "633 nm": 43, "650 nm": 44}, "permittivity_at_633_nm": {"ε1": -1.0, "ε2": 9.7}, "interband_ε2": {"0.5 eV": 29, "0.75 eV": 35, "1 eV": 27, "1.25 eV": 24, "1.5 eV": 16, "2 eV": 9.4, "3 eV": 5.7, "5 eV": 6.4}, "plasmonic_quality_−ε1/ε2_at_633_nm": 0.11, "colour_CIELAB": {"L*": 70, "a*": 0, "b*": 3, "C*": 3}, "sunlight_absorbed_by_an_opaque_piece_percent": 50, "daylight_through_a_10_nm_film_percent": 43, "width_of_hyperbolic_range_eV": 0.0, "absorption_of_a_small_sphere_in_water_um2_per_um3": {"400 to 700 nm": 27, "700 to 1350 nm": 8.7}, "mean_interband_ε2_from_800_to_2500_nm": 26}, "ground_state": {"method": "r²SCAN", "program": "dft", "energy_above_hull_meV_per_atom": 4, "magnetic_order": "none"}, "notes_on_the_results": {"notes": ["The free electrons' plasma energy is 3.25 eV (2.6 along a, 2.8 along b and 4.1 along c). The plasmon is given for light polarised along c, where the crystal conducts best. That polarisation's ε₁ first rises through zero at 2.80 eV, but with an ε₂ of 5.7 that is too damped to count as a plasmon. The lowest zero that is sharp, or has little loss, is the plasmon at 16.22 eV.", "Up to 8 eV, the mean ε₂ of the transitions between bands has local peaks of 35 at 0.8 eV and 8.3 at 5.5 eV. For light polarised along c, the ε₂ of the transitions between bands is already over 1 at 0.3 eV, the lowest energy that is looked at, so no onset is given. A clear window, in which it stays under 1 just above the plasmon, is looked for only where the plasmon lies under 5 eV.", "At 633 nm, by axis, ε is 1.4 + 7.2i along a, −2.9 + 13i along b and −1.5 + 9.0i along c. Depending on the polarisation, it reflects 33% along a, 52% along b and 44% along c, a contrast of 18 points by the unrounded values.", "Between 0.5 and 5 eV, a small sphere of it in water absorbs with its most prominent peak at 2.98 eV, where its cross-section for each volume is 38 μm² per μm³ and ε is −0.27 + 5.7i for the polarisation that absorbs most. The sphere's plasmon needs ε₁ near −3.5 and a small ε₂.", "From 5.49 eV to 6.54 eV, ε₁ is negative for one polarisation and positive for another, and that is the widest of several such stretches. But to count as hyperbolic it has to be larger in size than ε₂ in both, and no such range is 0.05 eV wide. Within that stretch it comes nearest at 6.09 eV, where ε is 1.1 + 8.4i along a, −0.81 + 6.2i along b and 0.87 + 7.9i along c."]}, "run_times": {"this_property": ["r²SCAN single point with independent-particle optics (8 atoms, 324 k-points, 71 empty bands): 25 min on 4 vCPUs (AMD EPYC)."]}}